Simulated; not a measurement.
{"formula": "Y3Ni2Ge4", "space_group": "C2/m", "property": "relaxed structure and formation energy", "method": {"name": "r²SCAN", "program": "dft", "known_error": "On alloys and other crystals with few anions or none in our tests, it missed measured formation enthalpies by 0.05 eV per atom and volumes by 1.5% on average. Its competing phases and elements may have used one too. Put on one zero, their energies agreed within 0.13 meV per atom in nine of ten, but about one magnetic run in fifty ended in another state."}, "notes": ["A learned potential took the relaxation's first steps, and DFT finished it. No distortion of lower symmetry was looked for, except any that an order of spins or orbitals brings, so the crystal may be unstable against one.", "The hull is built from a list of measured and predicted phases of these elements, in the same method. Most of those were relaxed by a learned potential and then loosely by DFT, which in a few left the potential's cell as it was.", "In our tests the cohesive energies of 22 transition metals missed by 0.4 eV per atom on average, and a compound carries its elements' errors in proportion.", "The states at the Fermi level are averaged over about 0.1 eV.", "A label such as Y1 counts that element's sites, in the structure's order.", "The formation energy is relative to hcp Y (ferromagnetic in r²SCAN, unlike the real metal; the moments lower that metal by about 40 meV per Y atom), ferromagnetic fcc Ni and diamond Ge.", "Our list of phases has no other structure of this formula, so none was compared."], "structure": {"cell": {"a": 10.617, "b": 4.13, "c": 8.032, "beta": 106.61}, "sites": [["Y", "2a", 0, 0, 0], ["Y", "4i", 0.3757, 0, 0.3072], ["Ni", "4i", 0.3065, 0, 0.6292], ["Ge", "4i", 0.0922, 0, 0.3993], ["Ge", "4i", 0.2913, 0, 0.9226]], "relaxed_in": "r²SCAN", "before_relaxation": {"source": "a calculated one from the Open Quantum Materials Database", "space_group": "C2/m", "cell": {"a": 10.613, "b": 4.171, "c": 8.083, "beta": 106.71}, "sites": [["Y", "2a", 0, 0, 0], ["Y", "4i", 0.3752, 0, 0.3062], ["Ni", "4i", 0.3083, 0, 0.6307], ["Ge", "4i", 0.0914, 0, 0.3996], ["Ge", "4i", 0.2917, 0, 0.923]]}}, "values": {"formation_energy_eV_per_atom": -0.826, "energy_above_hull_meV_per_atom": 6, "cohesive_energy_eV_per_atom": 4.96, "band_gap_eV": 0.0, "states_at_fermi_level_per_eV_per_atom": 0.44, "unenhanced_sommerfeld_coefficient_mJ_per_K2_per_mol_of_atoms": 1.03, "density_g_per_cm3": 6.64, "volume_Å3_per_atom": 18.75, "magnetic_order": "none", "dimensions_of_bonding": 3, "is_polar": false, "nearest_neighbours_Å": {"Ni–Ge": 2.37, "Y–Ni": 2.88, "Y–Ge": 2.96}, "neighbours": {"Y1": "8 Ge (4 at 2.96, 2 at 3.07 and 2 at 3.32 Å), 4 Ni at 3.72 Å and 4 Y at 3.74 Å", "Y2": "4 Ni (1 at 2.88, 2 at 2.97 and 1 at 3.27 Å), 8 Ge at 2.96 to 3.30 Å and 3 Y (1 at 3.45 and 2 at 3.74 Å)", "Ni": "4 Ge (2 at 2.37, 1 at 2.41 and 1 at 2.49 Å), 4 Y (1 at 2.88, 2 at 2.97 and 1 at 3.27 Å) and 2 Ni at 2.93 Å", "Ge1": "3 Ni (2 at 2.37 and 1 at 2.49 Å), 1 Ge at 2.87 Å and 6 Y at 3.02 to 3.30 Å", "Ge2": "1 Ni at 2.41 Å, 2 Ge at 2.68 Å and 6 Y (3 at 2.96, 2 at 2.99 and 1 at 3.32 Å)"}, "lowest_mixture_of_other_formulas": [{"formula": "YNi2Ge2", "space_group": "I4/mmm", "share_of_atoms": 0.556, "formation_energy_eV_per_atom": -0.717, "structure_is_from": "the Materials Project"}, {"formula": "YGe", "space_group": "Cmcm", "share_of_atoms": 0.444, "formation_energy_eV_per_atom": -0.977, "structure_is_from": "the Materials Project"}], "energy_above_that_mixture_meV_per_atom": 6}, "notes_on_the_results": {"notes": ["The relaxed crystal is itself among the listed phases, one from OQMD.", "No lower state came from starting with parallel or opposed spins."]}, "run_times": {"relaxation_and_ground_state": ["The learned potential PET-OMat, first guess at the structure, which DFT may not use (9 atoms): 9 s on 4 vCPUs (AMD EPYC).", "r²SCAN single point, 4 runs (9 atoms): from 11 s (200 k-points, light settings) to 16 s (60 k-points, spin-polarised) on 4 vCPUs (AMD EPYC), summing to 54 s.", "r²SCAN single point, 9 runs: from 7 s (9 atoms, 200 k-points, spin-polarised, light settings) to 27 s (18 atoms, 120 k-points, spin-polarised, light settings) on 16 vCPUs (AMD EPYC), summing to 2.3 min.", "r²SCAN relaxation (9 atoms, 240 k-points, 7 steps): 17 s on 16 vCPUs (AMD EPYC).", "r²SCAN single point with band energies (9 atoms, 288 k-points, bands at 369 k-points): 18 s on 16 vCPUs (AMD EPYC).", "Together these used 50 vCPU-minutes."]}}